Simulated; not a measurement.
{"formula": "CaSeO3", "space_group": "P2_1/c", "property": "surface energy and band edges", "of": {"face": "(0 0 1)", "termination": "O, with Ca at 0.41 Å beneath it as cut"}, "method": {"name": "r²SCAN on a slab, with HSE06 for the band edges that are marked so", "program": "dft", "known_error": "In our tests on ten faces, ionisation energies were on average 0.4 eV off in HSE06 and 0.8 in r²SCAN, and up to 1.1 and 1.7 too low (MgO), and seven faces' affinities 0.3 and 0.4 eV off on average, and up to 0.9 and 1.2; the surface energy is untested."}, "notes": ["The cut breaks 9.2 Ca–O (2.40 to 2.66 Å) and 4.6 Se–O (1.70 Å) bonds per nm², for the two new faces together.", "The slab is bare and stoichiometric. A learned potential (PET-OMat) chose its cut and starting positions, from which r²SCAN relaxed it, with its middle held. A reconstruction may have been missed.", "The remaining notes are on the crystal's structure and ground state.", "The gap in r²SCAN is typically 20 to 30% too narrow, by our tests."], "caution": "Some of these results are doubtful; see the notes after them.", "structure": {"cell": {"a": 6.4, "b": 6.795, "c": 8.184, "beta": 127.21}, "sites": [["Ca", "4e", 0.1502, 0.1282, 0.3757], ["Se", "4e", 0.3548, 0.6624, 0.5976], ["O", "4e", 0.0862, 0.6853, 0.9812], ["O", "4e", 0.2108, 0.028, 0.9307], ["O", "4e", 0.3972, 0.5837, 0.8129]], "relaxed_in": "r²SCAN", "starting_structure": "a calculated one from the Materials Project", "slab": {"atoms": 60, "thickness_A": 19.6, "surface_cell": {"a": 6.4, "b": 6.8, "gamma": 90.0}}}, "values": {"surface_energy_J_per_m2": 0.59, "ionisation_energy_eV": 5.99, "electron_affinity_eV": 1.17, "ionisation_energy_hse06_eV": 6.59, "electron_affinity_hse06_eV": 0.77, "gap_at_face_eV": 4.82, "tensile_surface_stress_averaged_over_directions_N_per_m": 0.0, "outer_atoms_move_out_from_slab_middle_A": {"O": 0.08}}, "ground_state": {"method": "r²SCAN", "program": "dft", "energy_above_hull_meV_per_atom": 0, "magnetic_order": "none"}, "notes_on_the_results": {"notes": ["Relaxing forms new Se–O bonds of 1.68 Å in place of severed ones.", "It moves O atoms by up to 2.1 Å, so the values are of a face that has rearranged, and may no longer end as it was cut.", "The remaining notes are on the crystal's structure and ground state.", "Learned potentials relaxed some other structures of this formula and put them higher, and DFT didn't calculate them, so one may still be lower."]}, "run_times": {"this_property": ["The learned potential PET-OMat, first guess at the structure, which DFT may not use (20 atoms): 13 s on 4 vCPUs (AMD EPYC).", "The learned potential PET-OMat, screening and relaxations of candidate slabs, 3 runs (at most 128 atoms): from 97 s (1 face) to 7.0 min (14 faces) on 16 vCPUs (Intel Xeon), summing to 11 min.", "r²SCAN relaxation in a fixed cell, 6 runs (cell with vacuum): from 18 s (40 atoms, 9 k-points, 6 steps) to 47 s (60 atoms, 9 k-points, 7 steps) on 16 vCPUs (AMD EPYC), summing to 3.3 min.", "r²SCAN single point, 6 runs (cell with vacuum): from 12 s (40 atoms, 9 k-points) to 38 s (60 atoms, 12 k-points) on 16 vCPUs (AMD EPYC), summing to 2.1 min.", "r²SCAN single point, 6 runs: from 11 s (20 atoms, 36 k-points) to 39 s (40 atoms, 4 k-points, cell with vacuum) on 4 vCPUs (AMD EPYC), summing to 2.6 min.", "r²SCAN single point with band energies, 3 runs (60 atoms, cell with vacuum): from 61 s (9 k-points, bands at 16 k-points) to 77 s (12 k-points, bands at 16 k-points) on 16 vCPUs (AMD EPYC), summing to 3.5 min.", "r²SCAN single point with band energies, 2 runs (20 atoms, bands at 1 k-point): 13 s (24 k-points) and 14 s (3×3×3 k-mesh) on 4 vCPUs (AMD EPYC).", "HSE06 single point with band energies (20 atoms, 3×3×3 k-mesh, bands at 6 k-points): 28 s on 16 vCPUs (AMD EPYC).", "HSE06 single point, 3 runs (40 atoms, 4 k-points, cell with vacuum): 8.0 to 8.5 min each on 16 vCPUs (AMD EPYC), summing to 25 min.", "Together these used 12 vCPU-hours.", "These runs were for 3 cuts of its faces together."]}}